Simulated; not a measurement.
{"formula": "AgInTe2", "space_group": "I-42d", "property": "the electronic permittivity and Born charges in a chosen functional, on the same structure", "method": {"name": "the electrons' response, starting from the crystal as relaxed in r²SCAN+rVV10", "program": "our DFT code", "settings": {"functional": "pbesol"}, "in_general": "Perturbation theory in the chosen functional, with no U, gives the electrons' response to a uniform field, with local fields and exchange and correlation. The structure and magnetic order stay the ground state's, so a difference between functionals is the electrons' alone. Against about 20 crystals' measurements, the mean permittivity in PBEsol was typically 10% high, in r²SCAN 4% high and in HSE06 2% off, more at narrow gaps. Our DFT code, or in a repeat VASP, gives the permittivity and the Born charges, and our own scripts impose the crystal's symmetry and the charges' sum rule, and take square roots for the indices."}, "structure": {"cell": {"a": 6.481, "c": 12.74}, "sites": [["Ag", "4a", 0, 0, 0], ["In", "4b", 0, 0, 0.5], ["Te", "8d", 0.2459, 0.25, 0.125]], "relaxed_in": "r²SCAN+rVV10", "starting_structure": "a measured one from the Crystallography Open Database"}, "values": {"electronic_permittivity_in_PBEsol": null, "refractive_index_in_PBEsol": null, "birefringence_in_PBEsol": null}, "notes_on_the_results": {"notes": ["Electronic permittivity: no result. In PBEsol the crystal has no gap, or almost none, and so no permittivity."]}, "run_times": {"this_calculation": ["Our DFT code, PBEsol single point (8 atoms, 147 k-points): 6 s on 4 vCPUs (AMD EPYC)."]}}